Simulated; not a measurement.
{"formula": "Zr4SnC3", "space_group": "P6_3/mmc", "property": "relaxed structure and formation energy", "method": {"name": "r²SCAN", "program": "dft", "known_error": "On alloys and other crystals with few anions or none in our tests, it missed measured formation enthalpies by 0.05 eV per atom and volumes by 1.5% on average. Its competing phases and elements may have used any of our builds. Put on one zero, their energies agreed within 0.13 meV per atom in nine of ten, but about one magnetic run in fifty ended in another state."}, "notes": ["A learned potential took the relaxation's first steps, and DFT finished it. No distortion of lower symmetry was looked for, except any that an order of spins or orbitals brings, so the crystal may be unstable against one.", "The values with spin–orbit coupling rest on a further run, with no atom moved. All the others leave it out.", "The hull is built from a list of measured and predicted phases of these elements, in the same method. Most of those were relaxed by a learned potential and then loosely by DFT, which in a few left the potential's cell as it was.", "In our tests the cohesive energies of 22 transition metals missed by 0.4 eV per atom on average, and a compound carries its elements' errors in proportion.", "The states at the Fermi level are averaged over about 0.1 eV.", "A label such as Zr1 counts that element's sites, in the structure's order.", "Our list of phases has no other structure of this formula, so none was compared.", "r²SCAN puts grey tin, the reference for Sn, about 0.1 eV per atom too far below white tin, the metal (against the real difference in Mehl et al., arXiv:2010.07168). So a metal's formation energy can be about 0.1 eV too high for each Sn atom, as our fit to measured intermetallics also finds, with a wide scatter. That changes its energy above the hull only where elemental Sn is a competing phase."], "structure": {"cell": {"a": 3.367, "c": 25.408}, "sites": [["Zr", "4e", 0, 0, 0.1543], ["Zr", "4f", "1/3", "2/3", 0.0513], ["Sn", "2c", "1/3", "2/3", 0.25], ["C", "2a", 0, 0, 0], ["C", "4f", "1/3", "2/3", 0.6089]], "relaxed_in": "r²SCAN", "before_relaxation": {"source": "a guess, made by putting other elements into another crystal's structure, and relaxing or resizing it with learned potentials", "space_group": "P6_3/mmc", "cell": {"a": 3.36, "c": 25.615}, "sites": [["Zr", "4e", 0, 0, 0.1537], ["Zr", "4f", "1/3", "2/3", 0.0516], ["Sn", "2c", "1/3", "2/3", 0.25], ["C", "2a", 0, 0, 0], ["C", "4f", "1/3", "2/3", 0.6089]]}}, "values": {"formation_energy_eV_per_atom": -0.965, "energy_above_hull_meV_per_atom": 0, "cohesive_energy_eV_per_atom": 7.07, "band_gap_eV": 0.0, "states_at_fermi_level_per_eV_per_atom": 0.29, "unenhanced_sommerfeld_coefficient_mJ_per_K2_per_mol_of_atoms": 0.68, "density_g_per_cm3": 6.92, "volume_Å3_per_atom": 15.59, "magnetic_order": "none", "formation_energy_with_spin_orbit_eV_per_atom": -0.966, "band_gap_with_spin_orbit_eV": 0.0, "states_at_fermi_level_with_spin_orbit_per_eV_per_atom": 0.29, "dimensions_of_bonding": 3, "is_polar": false, "nearest_neighbours_Å": {"Zr–C": 2.26, "Zr–Sn": 3.11}, "neighbours": {"Zr1": "3 C at 2.26 Å, 3 Sn at 3.11 Å and 9 Zr (3 at 3.26 and 6 at 3.37 Å)", "Zr2": "6 C (3 at 2.34 and 3 at 2.43 Å) and 12 Zr (3 at 3.25, 3 at 3.26 and 6 at 3.37 Å) [ZrC₆ octahedron]", "Sn": "6 Zr at 3.11 Å and 6 Sn at 3.37 Å [anticuboctahedron]", "C1": "6 Zr at 2.34 Å", "C2": "6 Zr (3 at 2.26 and 3 at 2.43 Å)"}, "lowest_mixture_of_other_formulas": [{"formula": "Zr3SnC2", "space_group": "P6_3/mmc", "share_of_atoms": 0.75, "formation_energy_eV_per_atom": -0.951, "structure_is_by_analogy": true}, {"formula": "ZrC", "space_group": "Fm-3m", "share_of_atoms": 0.25, "formation_energy_eV_per_atom": -1.003, "structure_is_from": "the Materials Project"}], "energy_above_that_mixture_meV_per_atom": -1}, "notes_on_the_results": {"notes": ["Through its 3 C, Zr1 shares edges with 3 Zr, and corners with 9 Zr (Zr–C–Zr 96 to 174°). Through its 6 C, Zr2 shares edges with 12 Zr, and corners with 6 Zr (Zr–C–Zr 174 to 180°). That count leaves out Sn.", "The formation energy is relative to ω-Zr (lower in r²SCAN than its usual form), grey Sn and graphite.", "The relaxed crystal is itself among the listed phases, one built by analogy with a form of Hf₄SnC₃.", "No lower state came from starting with parallel spins.", "Its electrons could fill whole bands, but these overlap the next by at least 1.49 eV."]}, "run_times": {"relaxation_and_ground_state": ["The learned potential PET-MAD, first guess at the structure, which DFT may not use (16 atoms): 10 s on 4 vCPUs (AMD EPYC).", "r²SCAN single point, 5 runs (16 atoms): from 14 s (49 k-points, spin-polarised) to 29 s (242 k-points, spin-polarised, light settings) on 4 vCPUs (AMD EPYC), summing to 1.8 min.", "r²SCAN relaxation (16 atoms, 242 k-points, 5 steps): 11 s on 16 vCPUs (AMD EPYC).", "r²SCAN single point with band energies (16 atoms, 288 k-points, bands at 106 k-points): 13 s on 16 vCPUs (AMD EPYC).", "r²SCAN single point with density of states (16 atoms, 162 k-points, 1,296-point k-mesh for the density of states): 12 s on 16 vCPUs (AMD EPYC).", "r²SCAN+SOC single point with density of states (16 atoms, 162 k-points, 1,296-point k-mesh for the density of states): 34 s on 16 vCPUs (AMD EPYC).", "Together these used 26 vCPU-minutes."]}}